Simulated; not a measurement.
{"formula": "Cs2Rb3ReO6", "space_group": "C2/m", "property": "relaxed structure and formation energy", "method": {"name": "r²SCAN", "program": "dft", "known_error": "On oxides and halides in our tests, it missed measured formation enthalpies by 0.07 eV per atom and volumes by 1% on average. Its competing phases and elements may have used any of our builds. Put on one zero, their energies agreed within 0.13 meV per atom in nine of ten, but about one magnetic run in fifty ended in another state."}, "notes": ["A learned potential took the relaxation's first steps, and DFT finished it. No distortion of lower symmetry was looked for, except any that an order of spins or orbitals brings, so the crystal may be unstable against one.", "The values with spin–orbit coupling rest on a further run, with no atom moved. All the others leave it out.", "The hull is built from a list of measured and predicted phases of these elements, in the same method. Most of those were relaxed by a learned potential and then loosely by DFT, which in a few left the potential's cell as it was.", "In our tests the cohesive energies of 22 transition metals missed by 0.4 eV per atom on average, and a compound carries its elements' errors in proportion.", "A label such as Rb1 counts that element's sites, in the structure's order.", "The formation energy is relative to bcc Cs, bcc Rb, hcp Re and O₂ molecules.", "Our list of phases has no other structure of this formula, so none was compared.", "The gap in r²SCAN is typically 20 to 30% too narrow, by our tests."], "values": {"formation_energy_eV_per_atom": -1.774, "energy_above_hull_meV_per_atom": 0, "cohesive_energy_eV_per_atom": 4.12, "band_gap_eV": 2.61, "gap_is_direct": false, "least_direct_gap_eV": 2.66, "density_g_per_cm3": 5.59, "volume_Å3_per_atom": 19.93, "magnetic_order": "none", "formation_energy_with_spin_orbit_eV_per_atom": -1.768, "band_gap_with_spin_orbit_eV": 2.57, "least_direct_gap_with_spin_orbit_eV": 2.62, "dimensions_of_bonding": 3, "is_polar": false, "nearest_neighbours_Å": {"Re–O": 1.9, "Rb–O": 2.76, "Cs–O": 2.84}, "neighbours": {"Cs": "6 O (2 at 2.84, 2 at 2.88 and 2 at 3.47 Å)", "Rb1": "6 O (4 at 2.76 and 2 at 3.58 Å) [4 more O at 4.19 to 4.23 Å]", "Rb2": "6 O (4 at 2.84 and 2 at 2.86 Å)", "Re": "6 O at 1.90 Å [ReO₆ octahedron]", "O1": "1 Re at 1.90 Å, 2 Cs at 2.84 Å and 3 Rb (2 at 2.84 and 1 at 3.58 Å)", "O2": "1 Re at 1.90 Å, 3 Rb (1 at 2.76, 1 at 2.84 and 1 at 2.86 Å) and 2 Cs at 2.88 and 3.47 Å"}, "shortest_distances_of_other_pairs_Å": {"Rb–Re": 3.76, "Cs–Rb": 3.76, "Cs–Cs": 3.8, "Rb–Rb": 3.84, "Cs–Re": 3.87}, "lowest_mixture_of_other_formulas": [{"formula": "Cs3Rb2ReO6", "space_group": "C2/m", "share_of_atoms": 0.667, "formation_energy_eV_per_atom": -1.771, "structure_is_from": "OQMD"}, {"formula": "Rb5ReO6", "space_group": "C2/m", "share_of_atoms": 0.333, "formation_energy_eV_per_atom": -1.776, "structure_is_by_analogy": true}], "energy_above_that_mixture_meV_per_atom": -1}, "structure": {"cell": {"a": 6.651, "b": 11.599, "c": 6.648, "beta": 111.13}, "sites": [["Cs", "4g", 0, 0.3297, 0], ["Rb", "2a", 0, 0, 0], ["Rb", "4h", 0, 0.1666, 0.5], ["Re", "2d", 0, 0.5, 0.5], ["O", "4i", 0.3296, 0, 0.6767], ["O", "8j", 0.1802, 0.3846, 0.6776]], "relaxed_in": "r²SCAN", "before_relaxation": {"source": "a calculated one from the Open Quantum Materials Database", "space_group": "C2/m", "cell": {"a": 6.627, "b": 11.584, "c": 6.602, "beta": 110.77}, "sites": [["Cs", "4g", 0, 0.3286, 0], ["Rb", "2a", 0, 0, 0], ["Rb", "4h", 0, 0.1662, 0.5], ["Re", "2d", 0, 0.5, 0.5], ["O", "4i", 0.3267, 0, 0.6809], ["O", "8j", 0.1824, 0.383, 0.68]]}}, "notes_on_the_results": {"notes": ["The relaxed crystal is itself among the listed phases, one from OQMD.", "No moments survive from a start with parallel spins.", "The band gap is indirect, from a point near k = (0.16, 0, 0.29) to the zone-boundary point k = (0, 1, 0). The least direct gap lies at the zone-boundary point k = (0, 1, 0). Here k is in the reciprocal axes of the conventional cell."]}, "run_times": {"relaxation_and_ground_state": ["The learned potential PET-MAD, first guess at the structure, which DFT may not use (12 atoms): 12 s on 4 vCPUs (AMD EPYC).", "r²SCAN single point, 3 runs (12 atoms): from 7 s (3×3×3 k-mesh) to 33 s (180 k-points) on 4 vCPUs (Intel Xeon), summing to 55 s.", "r²SCAN relaxation (12 atoms, 36 k-points, 5 steps): 15 s on 4 vCPUs (Intel Xeon).", "r²SCAN single point with band energies (12 atoms, 36 k-points, bands at 98 k-points): 5 s on 16 vCPUs (AMD EPYC).", "r²SCAN single point with band energies, 2 runs (12 atoms, 36 k-points): 8 s (bands at 11 k-points) and 12 s (bands at 17 k-points) on 4 vCPUs (Intel Xeon).", "r²SCAN+SOC single point with band energies (12 atoms, 3×3×3 k-mesh, bands at 10 k-points): 18 s on 16 vCPUs (Intel Xeon).", "Together these used 13 vCPU-minutes."]}}